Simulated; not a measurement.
{"film": "amorphous In–Ga–Zn oxide (In:Ga:Zn = 2:2:1)", "defect": "one added H", "series": "Added H atoms in amorphous In–Ga–Zn oxide (In:Ga:Zn = 2:2:1), from site to site", "method": "Plane-wave PAW DFT in our DFT code, at the one k-point (¼, ¼, ¼) and at the film's own fixed lattice. r²SCAN found the structures, with the middle of a smooth cutoff at 330 eV in the searches and then at 540 eV. HSE06, DD-PBE0 and HISS are single points at those structures, at 510 eV. DD-PBE0 has 1/ε∞ = 0.278 of exact exchange, by the film's calculated ε∞, and HISS is a double range-separated hybrid. An even number of electrons was relaxed without spin, and then tested for a lower magnetic state in r²SCAN, but in the hybrids only at saddles with a narrow gap. \"HSE06, relaxed\" is no single point, but has each structure converged again in HSE06. At each charge DFT relaxed starting structures about the site, and for a full shell that stayed there a learned potential proposed more. The lowest form at the site was taken, which needn't be the lowest in the cell. Where hops were searched, it then settled, step by step, into any lower minimum that it reaches with its electrons kept, either over less than 0.2 eV or, if that minimum is no hop away, by a way no higher than its lowest hop. Values are for the settled form unless they say otherwise. H was searched throughout one sphere, of radius 3.5 Å about an O, so its forms lie at different places. At +1 it's a hydroxyl. At −1 it was searched as H⁻ on metal, and separately as a hydroxyl beside two electrons that metals trap within 4.2 Å of the H, and a level takes the lower of those in each method unless it says otherwise. That second search mostly began by drawing two metals together as the O between them made way. It had no learned potential, hops or settling, so how fast its form arises is unknown, and charge 0 wasn't started from it. A formation energy has the Fermi level at the conduction edge, counts O from ½O₂ and H from ½H₂ at rest, and has Kumagai and Oba's correction for a charge's images. A level (q/q′) is the Fermi level at which those charges tie. Levels are counted from the same method's conduction edge in the perfect cell, with its atoms at rest, so a negative one is in the gap and a positive one in the band. That edge is at Γ, from a 2×2×2 mesh. Electrons that spread over more than a quarter of the atoms are the band's, and give no value. Atoms' shares and charges, lengths and harmonic wavenumbers are r²SCAN's. A free energy adds the ideal gas and three modes for each atom that comes or goes, and no other change in the film's vibrations or edges. To see whether the glass itself had relaxed, each full shell's form was undone, with any missing O put back in the best of up to 25 holes. A form one hop away wasn't, and may include such a gain. It's the end of one of the lowest few hops, and others may end lower. In, Ga and Zn count as bonded to O within 2.65, 2.35 and 2.5 Å, and to H within 2.45, 2.2 and 2.25. A bond to O is broken or made if it passes that by 0.15 Å on both sides. Coordinates are in Å from the O, the vacant site, the H or the middle of two H.", "film's_making": "The film is modelled by 8 cubic, periodic and stoichiometric cells of 168 atoms, with no surface and no hydrogen of their own. A learned potential cooled each from a melt, at 10 K/ps from 1,900 to 700 K, at no pressure. r²SCAN relaxed the cells to zero pressure, though a cube keeps a shear stress of about 1 GPa, and aged them: it put a vacancy (neutral, and +2) or a proton at each O, or a hydride beside each metal atom, relaxed, undid that and relaxed again, and kept any form that was over 0.04 eV lower with no O–O or metal–metal bond. A wider search can still find lower ones. A sputtered or ALD film isn't made so, and its structure may differ.", "known_errors": "At 34 sites r²SCAN's search was repeated with twice the effort and another seed. Of their 60 forms, 49 kept their energy within 0.05 eV. Seven came out lower, by up to 0.4 eV (about 30% of r²SCAN's gap), and four higher, by up to 0.75. Forms in five compositions were relaxed again in cells eight times as large, in r²SCAN at the lower cutoff and with no new search. Some bare vacancies then gave their electrons to the band, and fell by 0.4 to 1.5 eV (30% of r²SCAN's gap or more), so the small cell can hold forms that a film wouldn't. They were all three neutral ones whose filled level lay within 0.3 eV of the conduction edge, three of 13 from there to 0.7, and seven of nine at +1 within 0.6, but none of 13 deeper forms. With electrons kept at the defect, 39 levels moved by 0.05 eV (root mean square; 4% of that gap), and 81 formation energies by 0.06, but 20 others, in which more than five atoms move over 0.5 Å, by 0.18 (15%). At the same structures, 16 r²SCAN levels differed in VASP by 0.04 eV, and 40 formation energies by 0.07 (root mean squares; 3 and 5% of the gap). From each method's conduction edge, 29 levels lay on average 0.57 eV higher in r²SCAN than in the RPA with G₀W₀'s edge, and 0.40 higher in HSE06 (19 and 14% of G₀W₀'s gap). DD-PBE0's and HISS's differed from the RPA's by 2 and 5% of it (root mean squares), though their gaps are 17% wider. Those tests were made before the hydroxyl was searched at −1. With about twice the starts its energy stayed within 0.05 eV at 17 of 24 sites, fell at six, by up to 0.3 eV (about 25% of r²SCAN's gap), and rose at one, by 0.4. A site then also starts from the whole cell's other minima, which lowered about one in eight, by a median of 0.3 eV and up to 1.2. Others may be missed by as much. In cells eight times as large, 20 forms with two electrons trapped beside one H were relaxed again too. Five of the nine whose filled level lay over r²SCAN's conduction edge or within 0.3 eV of it gave them to the band, but none of 11 deeper ones. With their electrons kept, their levels moved by 0.05 eV (root mean square; 3% of r²SCAN's gap). With the hydroxyl, 13 r²SCAN levels differed in VASP by 0.02 eV (2% of the gap), and 11 lay on average 0.57 eV over the RPA's, HSE06's 0.36 over, DD-PBE0's 0.04 under and HISS's 0.06 over (19, 12, 1 and 2% of G₀W₀'s gap). The correction for images puts its whole charge at the H, which by a model of two point charges lowers its level by about 0.02 eV.", "lab_check": "We found no measured thermodynamic level or formation energy of this defect in an amorphous film, so those and their trends with composition are unchecked. r²SCAN and HSE06 make H a shallow donor in crystalline ZnO, In₂O₃ and β-Ga₂O₃, as H or muonium is observed to be, while DD-PBE0 and HISS put its (+1/−1) level 0.3 eV under β-Ga₂O₃'s conduction edge. In dense amorphous InGaZnO₄ each method makes the lowest H⁺ stabler than the lowest H⁻ up to the conduction edge, in all eight cells, and in HSE06 no neutral atom was stable at any of 58 sites, as measured carriers and muons imply. A hydroxyl beside two trapped electrons, which was searched after that check, is stabler than the cell's lowest H⁺ at the edge in one of them in DD-PBE0 and HISS, and in none in r²SCAN or HSE06. With no bar set, H⁻'s filled level there (at the 50 or so sites where it stood out from the valence band) was on average 27% shallower in HSE06 than a measured state that grows with H but may be OH's, and 3 to 6% deeper in HISS and DD-PBE0. Five of hydrogen's harmonic wavenumbers in crystalline ZnO and In₂O₃ were 5.3% from measured ones in r²SCAN (root mean square, with the stretches' anharmonicity taken out), which just misses our bar of 5%. HSE06's gap of amorphous InGaZnO₄ is 21% under measured ones, and DD-PBE0's and HISS's are 8 to 9% over.", "cell": {"atoms": "In28 Ga28 Zn14 O98", "side_Å": 12.85, "film's_density_g/cm³": 5.88}, "site": "cell 7, site 88, an O that was chosen at random, apart from its cell's others", "cell's_gap_eV": {"r²SCAN": 1.27, "HSE06": 2.4, "DD-PBE0": 3.38, "HISS": 3.34, "HSE06, relaxed": 2.41}, "calculated_static_permittivity_in_the_correction": 12.5, "charges": [{"charge": "+1", "starting_structures": "60, of which 15 went to another place or bonding", "hydrogen_is": "a hydroxyl", "hydrogen": [{"nearest_O_Å": 0.978, "next_O_Å": 1.95, "between_those_O_Å": 2.91, "nearest_O's_metals": "Zn at 2.02 Å (4 O), In at 2.12 Å (5 O)", "Bader_charge_e": 0.59}], "from_the_chosen_site_Å": 3.97, "film's_change": {"furthest_move": "Zn by 0.64 Å", "move_over_0.5_Å": "1 Zn", "bonds_broken": "1 Zn–O"}, "atoms_within_3.5_Å_xyz": "H 0.00 0.00 0.00; O 0.68 -0.66 0.24; O -1.40 1.07 -0.83; O -0.50 1.08 2.04; Zn 1.51 0.26 1.83; In 0.98 -1.40 -1.71; Zn -1.61 -0.54 1.95; Ga -1.24 2.26 0.66; O 0.61 2.77 -0.07; O 1.52 0.74 -2.36; Zn -0.37 1.29 -2.60; O -2.71 -1.15 0.48; O -1.02 -2.37 -1.78; Ga -3.02 0.62 -1.48; O -0.31 -1.65 3.00; Ga -2.15 -2.69 -0.34", "H's_wavenumbers_cm⁻¹": [3490, 1171, 672], "formation_energy_eV": {"r²SCAN": -1.1, "HSE06": -0.94, "DD-PBE0": -0.55, "HISS": -0.62, "HSE06, relaxed": -0.9}, "of_which_the_images'_correction_in_r²SCAN_eV": 0.1, "to_add_for_a_free_energy_eV": {"for its H, against 0.05 bar of H₂": {"100 °C": 0.45, "250 °C": 0.57}}}, {"charge": "0", "searched_without": "any start from the hydroxyl beside trapped electrons, which with one electron may be a form too, and the lowest", "starting_structures": "2, of which 1 trapped their charge elsewhere in the film and 1 gave electrons to the conduction band", "no_form": "r²SCAN found none here, and the hybrids weren't tried."}, {"charge": "−1", "searched_as": "H⁻ on metal", "starting_structures": "45, of which 3 went to another place or bonding and 5 gave electrons to the conduction band", "hydrogen_is": "H on metal", "hydrogen": [{"nearest_O_Å": 2.57, "its_metals": "Zn at 1.65 Å (3 O), In at 2.03 Å (5 O)", "Bader_charge_e": -0.44}], "from_the_chosen_site_Å": 2.85, "film's_change": {"furthest_move": "O by 1.07 Å", "move_over_0.5_Å": "1 O and 2 Ga", "bonds_broken": "2 Ga–O and 1 Zn–O", "bonds_made": "3 Ga–O and 1 Zn–O"}, "atoms_within_3.5_Å_xyz": "H 0.00 0.00 0.00; Zn -0.24 0.50 1.55; In -0.90 -1.01 -1.51; O -2.04 -1.53 0.32; O -0.62 1.02 -2.50; O 0.87 -2.38 -1.23; O 0.86 2.15 1.72; O 2.96 0.08 0.73; O -2.31 1.29 1.76; O 0.58 -0.39 3.13; O -1.30 3.00 -0.31; In 2.87 -1.51 -0.62; Ga 2.62 1.80 1.34", "H's_wavenumbers_cm⁻¹": [1474, 826, 581], "highest_filled_Kohn–Sham_level_with_over_8%_on_H,_where_near_or_over_the_valence_edge_eV": {"r²SCAN": -1.46, "HSE06": -2.36, "DD-PBE0": -3.32, "HISS": -3.17, "HSE06, relaxed": -2.44}, "formation_energy_eV": {"r²SCAN": 1.03, "HSE06": 0.92, "DD-PBE0": 0.5, "HISS": 0.57, "HSE06, relaxed": 0.89}, "of_which_the_images'_correction_in_r²SCAN_eV": 0.12, "to_add_for_a_free_energy_eV": {"for its H, against 0.05 bar of H₂": {"100 °C": 0.29}}}, {"charge": "−1", "searched_as": "a hydroxyl beside two trapped electrons", "starting_structures": "99, of which 40 gave electrons to the conduction band, 9 went to another place or bonding and 9 trapped their charge elsewhere in the film", "hydrogen_is": "a hydroxyl", "hydrogen": [{"nearest_O_Å": 0.983, "next_O_Å": 1.81, "between_those_O_Å": 2.7, "nearest_O's_metals": "Zn at 1.98 Å (4 O), In at 2.16 Å (5 O)", "Bader_charge_e": 0.61}], "trapped_electrons": {"of_the_highest_filled_level": "In with 4 O has 23% (and gains 0.69 e), Zn with 3 O has 20% (and gains 0.41 e)", "closest_of_those_metals": "In–Zn at 2.66 Å, against 3.29 in the perfect film"}, "from_the_chosen_site_Å": 3.29, "film's_change": {"furthest_move": "O by 2.98 Å", "move_over_0.5_Å": "4 O, 2 In and 1 Ga", "bonds_broken": "6 In–O and 2 Zn–O", "bonds_made": "3 In–O, 3 Ga–O and 1 Zn–O"}, "atoms_within_3.5_Å_xyz": "H 0.00 0.00 0.00; O 0.04 -0.75 0.63; O -0.33 0.59 -1.68; In -1.03 -2.18 -0.59; Zn -0.21 -0.16 2.50; O -1.29 2.37 0.70; In 0.74 2.37 -1.41; Zn -2.26 0.78 -1.86; O 0.94 1.45 2.64; In 2.64 -1.84 0.10; O -3.26 0.55 -0.15; O 1.32 3.09 0.51; O -2.17 -2.39 1.24; O 0.79 -3.35 -0.43; Zn 2.90 -0.12 -1.92; O -0.25 -2.31 -2.60; Ga -0.05 2.87 1.99", "H's_wavenumbers_cm⁻¹": [3389, 1012, 763], "trapped_electrons'_Kohn–Sham_level_eV": {"r²SCAN": -0.44, "HSE06": -1.04, "DD-PBE0": -1.9, "HISS": -1.54, "HSE06, relaxed": -1.15}, "formation_energy_eV": {"r²SCAN": 0.54, "HSE06": 0.34, "DD-PBE0": -0.05, "HISS": 0.16, "HSE06, relaxed": 0.29}, "of_which_the_images'_correction_in_r²SCAN_eV": 0.14, "relaxed_at_+1,_in_r²SCAN_at_the_lower_cutoff": {"over_the_form_given_at_+1_eV": 1.28, "film's_furthest_atom_from_its_first_place_Å": 3.71}}], "level_(+1/−1)_from_the_conduction_edge_eV": {"r²SCAN": 0.82, "HSE06": 0.64, "DD-PBE0": 0.25, "HISS": 0.39, "HSE06, relaxed": 0.59}, "that_level_with_each_form_at_−1_eV": {"searched as H⁻ on metal": {"r²SCAN": 1.07, "HSE06": 0.93, "DD-PBE0": 0.52, "HISS": 0.6, "HSE06, relaxed": 0.89}, "searched as a hydroxyl beside two trapped electrons": {"r²SCAN": 0.82, "HSE06": 0.64, "DD-PBE0": 0.25, "HISS": 0.39, "HSE06, relaxed": 0.59}}, "stable_charge_at_the_conduction_edge,_before_any_hop": {"r²SCAN": "+1", "HSE06": "+1", "DD-PBE0": "+1", "HISS": "+1", "HSE06, relaxed": "+1"}, "those_methods_agree_on_it": true, "notes": ["At charge +1, it settled outside the places or the bonding that were searched, and the values are for where it went.", "In the first form at −1, the film doesn't go back once the defect is undone, but in r²SCAN stays 0.19 eV over where it began.", "In the second form at −1, the film doesn't go back once the defect is undone, but in r²SCAN stays 1.24 eV over where it began."], "note_on_the_runs": "A run of rough relaxations has up to four, with the time of all and the steps of the longest.", "run_times": ["rough r²SCAN relaxations of a search, in our DFT code, 34 runs (168 to 169 atoms): 57 to 461 s each on 8 vCPUs (AMD EPYC, Intel Xeon).", "relaxations with a learned potential, and not DFT, 2 runs (169 atoms): 7 s each on one shared H100.", "r²SCAN relaxation and single point, in our DFT code, 5 runs (168 to 169 atoms): 212 to 360 s each on 8 vCPUs (AMD EPYC, Intel Xeon).", "single points in HSE06, DD-PBE0, HISS, with the search for lower states, in our DFT code, 3 runs (168 to 169 atoms): 37 to 54 s each on one H200.", "HSE06 relaxation and single point, in our DFT code, 3 runs (168 to 169 atoms): 20 to 31 s each on one H200.", "r²SCAN force constants by finite differences, in our DFT code, 3 runs (169 atoms): 217 to 594 s each on 8 vCPUs (AMD EPYC, Intel Xeon).", "the molecule H₂ in each method, in our DFT code (2 atoms): 50 s on one H200.", "rough r²SCAN relaxations of a search, in our DFT code, 27 runs (168 to 169 atoms): 145 to 3,020 s each on 4 vCPUs (AMD EPYC, Intel Xeon).", "single points in HSE06, DD-PBE0, HISS, with the search for lower states, in our DFT code (169 atoms): 60 s on one H100.", "HSE06 relaxation and single point, in our DFT code (169 atoms): 27 s on one H100.", "r²SCAN relaxation and single point, in our DFT code (168 atoms): 15 s on one H200.", "single points in r²SCAN, HSE06, DD-PBE0, HISS, with the search for lower states, in our DFT code (168 atoms): 126 s on one H200.", "single points in HSE06, with the search for lower states, in our DFT code (168 atoms): 37 s on one H200."]}